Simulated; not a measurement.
{"formula": "Ba2LaInTe4", "space_group": "P2/m", "property": "refractive index and optical absorption", "method": {"name": "r²SCAN+rVV10 by independent particles, moved to HSE06's gap, without excitons, local fields, phonons or spin–orbit coupling", "program": "dft", "known_error": "In our tests on 54 crystals with direct gaps over 1.2 eV, it missed the refractive index measured below the gap by 3% on average, while Abbe numbers were about a quarter too high, and absorption near the edge was often only half the measured."}, "notes": ["If p, d or f levels of Te form a band edge, spin–orbit coupling mixes them, which can brighten a weak or forbidden transition, though not one that parity forbids, and can shrink the spread between polarisations. r²SCAN+rVV10 misplaces the f levels of La, so the transitions from or to them are unreliable.", "Coordinates of k are in the reciprocal axes of the conventional cell."], "caution": "Some of these results are doubtful; see the notes after them.", "values": {"refractive_index_at_long_wavelengths": 2.78, "electronic_permittivity": 7.74, "refractive_index_at_589_nm": 3.18, "refractive_index_at_589_nm_by_polarisation": {"at 4° from a": 3.07, "along b": 3.18, "nearly perpendicular to the ab plane": 3.29}, "birefringence_at_long_wavelengths": 0.187, "birefringence_at_589_nm": 0.217, "abbe_number": null, "onset_of_direct_absorption_at_1_per_μm_eV": 1.63, "onset_above_band_gap_eV": 1.2, "onset_of_direct_absorption_at_10_per_μm_eV": 2.57, "direct_absorption_at_589_nm_per_μm": 7.6, "efficiency_of_an_ideal_solar_cell_0.5_μm_thick_by_direct_absorption_percent": 4.4}, "structure": {"cell": {"a": 8.156, "b": 4.807, "c": 8.488, "beta": 108.87}, "sites": [["Ba", "1a", 0, 0, 0], ["Ba", "1f", 0, 0.5, 0.5], ["La", "1e", 0.5, 0.5, 0], ["In", "1g", 0.5, 0, 0.5], ["Te", "2m", 0.2714, 0, 0.764], ["Te", "2n", 0.2665, 0.5, 0.242]], "relaxed_in": "r²SCAN+rVV10", "starting_structure": "a calculated one from the Alexandria database"}, "ground_state": {"method": "r²SCAN+rVV10", "program": "dft", "energy_above_hull_meV_per_atom": 97, "magnetic_order": "none"}, "notes_on_the_results": {"notes": ["Every transition is moved up by 0.28 eV, which makes the least direct gap 1.02 eV, as in HSE06. The band gap in HSE06 is 0.43 eV, and without phonons nothing is absorbed between the two.", "The transition across r²SCAN+rVV10's least direct gap, at a point near k = (0.19, 0, −0.43), is weak: its Kane energy 2|p|²/m is 0.02 eV, as a mean over polarisations. The first transition at that point whose mean Kane energy is 1 eV or more lies 1.90 eV higher.", "Direct absorption that is under 1 per μm, but can still matter in a thick piece, begins at the least direct gap of 1.02 eV.", "Some polarisation reaches 1 per μm at 1.39 eV, and each has done so by 1.79 eV. But they don't all reach it at once until 1.97 eV.", "Up to 8 eV, the mean ε₂, smoothed by 0.1 eV, has a peak of 12 at 4.8 eV.", "Light of 589 nm lies above the direct gap, so the index there is the real part of a complex one, which we haven't tested and which can change fast with the wavelength. The mean index rises by 0.2195 from 656 to 486 nm, for an Abbe number of 9.9, which doesn't count, since the crystal absorbs at or near those wavelengths.", "Sunlight (AM1.5G) offers 66.8 mA/cm² above the band gap of 0.43 eV, of which a film 500 nm thick on a mirror, with no reflection at its front, absorbs 29.5 by direct transitions. With only the radiative loss of a perfect absorber with that gap, a film's efficiency would be 4.4%. With so indirect a gap a real film also absorbs with a phonon's help, as silicon does, and could be far more efficient.", "The onsets share the error of HSE06's gap. In our tests on 27 semiconductors to which it gave under 1 eV, HSE06 missed the measured gap by 0.2 eV on average.", "The remaining notes are on the crystal's structure and ground state.", "In r²SCAN+rVV10, a gap as narrow as this crystal's is often half the real one, or less."]}, "run_times": {"this_property": ["HSE06 single point with band energies (8 atoms, 54 k-points, bands at 5 k-points): 24 s on 16 vCPUs (AMD EPYC).", "r²SCAN+rVV10 single point with independent-particle optics (8 atoms, 120 k-points, 60-point k-mesh for the optics, 129 bands, k·p interpolation between the k-points): 93 s on 4 vCPUs (AMD EPYC).", "r²SCAN+rVV10 single point with independent-particle optics (8 atoms, 120 k-points, 1 k-point for the optics, 37 empty bands): 49 s on 4 vCPUs (AMD EPYC).", "Together these used 16 vCPU-minutes."]}}